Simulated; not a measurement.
{"formula": "CuHfF6", "space_group": "Fm-3m", "property": "effective masses", "method": {"name": "r²SCAN without spin–orbit coupling or phonons, as the bare bands' conductivity masses, averaged over each edge's carriers at 300 K", "program": "The DFT code and BoltzTraP2 26.3.1", "known_error": "We have no test on magnets, whose masses depend strongly on the functional."}, "notes": ["The distance to the next band is the least at one k-point, among the states within 0.1 eV of the edge.", "The masses are averaged over magnetic domains.", "A density-of-states mass is that of one band with both spins which would hold as many carriers.", "The moments are held in their order, which a real crystal may have lost at 300 K. Another order, even of nearly the same energy, can halve or double a heavy mass.", "The remaining notes are on the crystal's structure and ground state.", "r²SCAN can choose the wrong magnetic order, or give one to a crystal that really has none."], "caution": "Some of these results are doubtful; see the notes after them.", "values": {"electron_mass_mₑ": 2.3, "electron_density_of_states_mass_mₑ": 2.3, "effective_density_of_conduction_states_at_300_K_per_cm3": 9e+19, "conduction_bottom_at": "Γ", "distance_to_the_next_conduction_band_of_its_spin_eV": 4.27, "distance_to_the_conduction_bottom_of_the_other_spin_eV": 4.22, "hole_mass_mₑ": 2.2, "hole_density_of_states_mass_mₑ": 6.2, "effective_density_of_valence_states_at_300_K_per_cm3": 3.8e+20, "valence_top_at": "L", "distance_to_the_next_valence_band_of_its_spin_eV": 0.85, "distance_to_the_valence_top_of_the_other_spin_eV": 0.76}, "structure": {"cell": {"a": 8.013}, "sites": [["Cu", "4a", 0, 0, 0], ["Hf", "4b", 0.5, 0.5, 0.5], ["F", "24e", 0.2504, 0, 0]], "relaxed_in": "r²SCAN", "starting_structure": "a calculated one from the Open Quantum Materials Database"}, "ground_state": {"method": "r²SCAN", "program": "dft", "energy_above_hull_meV_per_atom": 49, "magnetic_order": "ferromagnetic", "kind_of_order_is_decided_in_this_method": false}, "notes_on_the_results": {"notes": ["The gap of these bands, 0.85 eV, is well under HSE06's, 4.31, but HSE06 can overstate the gaps of such compounds, so either may be the nearer.", "The remaining notes are on the crystal's structure and ground state.", "Another structure of this formula, one built by analogy in space group R-3, lies 7 meV per atom below the crystal.", "The magnetic order is undecided, since the lowest states are too close to rank with confidence.", "A distortion to a lower symmetry strains the crystal by up to 2.5% and shifts atoms by up to 0.07 Å, which is averaged out in the structure that is given.", "Without a U, the gap in r²SCAN of a compound with moments on an open d shell can be several times too narrow."]}, "run_times": {"this_property": ["r²SCAN single point with band energies (8 atoms, 7×7×7 k-mesh, bands at 46 k-points, spin-polarised): 20 s on 4 vCPUs (AMD EPYC).", "r²SCAN single point with band energies, 4 runs (8 atoms, 7×7×7 k-mesh, spin-polarised): from 13 s (bands at 253 k-points) to 18 s (bands at 320 k-points) on 16 vCPUs (AMD EPYC), summing to 64 s.", "BoltzTraP2, band interpolation and Boltzmann transport (8 atoms, 2 bands, 519 irreducible k-points): 4 s on 4 vCPUs (AMD EPYC).", "Together these used 19 vCPU-minutes."]}}